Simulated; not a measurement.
{"formula": "C12H11N3O3", "space_group": "P-1", "property": "effective masses", "method": {"name": "r²SCAN+rVV10 without spin–orbit coupling or phonons, as the bare bands' conductivity masses, averaged over each edge's carriers at 300 K", "program": "The DFT code and BoltzTraP2 26.3.1"}, "notes": ["A carrier's mass is the harmonic mean over directions.", "The distance to the next band is the least at one k-point, among the states within 0.1 eV of the edge.", "Coordinates of k are in the reciprocal axes of the conventional cell.", "The remaining notes are on the crystal's structure and ground state.", "In a crystal of molecules, the gap in r²SCAN+rVV10 was typically 35 to 45% narrower than by G₀W₀ in our tests."], "caution": "Some of these results are doubtful; see the notes after them.", "values": {"electron_mass_mₑ": 5.0, "electron_masses_by_direction_mₑ": {"at 19° from b": 2.4, "at 20° from the normal to the bc plane": 10, "at 10° from the normal to the ab plane": 11}, "electron_density_of_states_mass_mₑ": 5.6, "effective_density_of_conduction_states_at_300_K_per_cm3": 3.3e+20, "conduction_bottom_at": "zone-boundary point k = (0.5, −0.5, 0)", "distance_to_the_next_conduction_band_eV": 0.03, "hole_mass_mₑ": 10, "hole_masses_by_direction_mₑ": {"at 12° from [011]": 6.2, "at 11° from [1−11]": 11, "at 18° from [110]": 24}, "hole_density_of_states_mass_mₑ": 10, "effective_density_of_valence_states_at_300_K_per_cm3": 8.5e+20, "valence_top_at": "zone-boundary point k = (0.5, 0, 0)", "distance_to_the_next_valence_band_eV": 0.01}, "structure": {"cell": {"a": 7.269, "b": 8.063, "c": 10.22, "alpha": 90.97, "beta": 106.62, "gamma": 112.47}, "sites": [["C", "2i", 0.0402, 0.1226, 0.3518], ["C", "2i", 0.171, 0.5403, 0.6998], ["C", "2i", 0.1819, 0.0436, 0.3266], ["C", "2i", 0.2166, 0.2848, 0.9008], ["C", "2i", 0.2209, 0.5926, 0.8512], ["C", "2i", 0.2339, 0.1638, 0.9936], ["C", "2i", 0.2282, 0.4545, 0.9452], ["C", "2i", 0.2636, 0.2136, 0.1316], ["C", "2i", 0.2577, 0.5012, 0.0841], ["C", "2i", 0.2766, 0.3825, 0.1779], ["C", "2i", 0.3666, 0.8914, 0.3379], ["C", "2i", 0.402, 0.9933, 0.2342], ["H", "2i", 0.0442, 0.8417, 0.7421], ["H", "2i", 0.0111, 0.4357, 0.6564], ["H", "2i", 0.0729, 0.9741, 0.6068], ["H", "2i", 0.1291, 0.2452, 0.428], ["H", "2i", 0.1872, 0.658, 0.6462], ["H", "2i", 0.1974, 0.2476, 0.7941], ["H", "2i", 0.2258, 0.0319, 0.9604], ["H", "2i", 0.2743, 0.4805, 0.6804], ["H", "2i", 0.269, 0.6341, 0.1164], ["H", "2i", 0.3072, 0.4205, 0.2866], ["H", "2i", 0.5012, 1.0085, 0.1706], ["O", "2i", 0.2565, 0.7463, 0.8993], ["O", "2i", 0.402, 0.2346, 0.66], ["O", "2i", 0.4062, 0.6794, 0.4753], ["N", "2i", 0.2304, 0.9208, 0.3932], ["N", "2i", 0.2832, 0.0908, 0.2272], ["N", "2i", 0.4622, 0.7716, 0.3879]], "relaxed_in": "r²SCAN+rVV10", "starting_structure": "a measured one from the Crystallography Open Database"}, "ground_state": {"method": "r²SCAN+rVV10", "program": "dft", "energy_above_hull_meV_per_atom": 323, "magnetic_order": "none"}, "notes_on_the_results": {"notes": ["HSE06 puts the valence top at zone-boundary point k = (0, 0.5, −0.5), so the holes' masses may differ from these.", "The remaining notes are on the crystal's structure and ground state.", "Its volume ends 8% smaller than in the measured structure from which it began. The calculation leaves out thermal and zero-point expansion."], "on_the_method": {"known_error": "We have no test on crystals of molecules or on bands as narrow as its electrons' and holes', whose masses depend strongly on the functional, and whose real carriers often hop as small polarons."}}, "run_times": {"this_property": ["r²SCAN+rVV10 single point with band energies, 6 runs (58 atoms, 18 k-points): from 5 s (bands at 14 k-points) to 32 s (bands at 320 k-points) on 16 vCPUs (AMD EPYC), summing to 1.8 min.", "BoltzTraP2, band interpolation and Boltzmann transport (58 atoms, 7 bands, 334 irreducible k-points): 6 s on 4 vCPUs (AMD EPYC).", "Together these used 29 vCPU-minutes."]}}